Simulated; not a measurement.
{"formula": "Sr2CaWO6", "space_group": "P2_1/c", "property": "point defect", "of": {"defect": "Ca vacancy"}, "method": {"name": "HSE06 supercell at one k-point, with the atoms held where r²SCAN left them after a search in PBEsol, and corrected for its size", "program": "VASP 6.6.1, with our DFT code for the band gap and the permittivities, and pydefect 0.10.1 for the correction", "known_error": "This sort of defect wasn't checked systematically, but donors' levels deeper than 0.1 eV were 0.3 eV from measured ones on average, and anion vacancies' 0.5 eV; it binds localised holes less deeply than our study in r²SCAN, by up to 2 eV in the widest gaps."}, "notes": ["Charges from +4 to −2 were calculated, in a supercell of 80 atoms whose images lie 11.5 Å apart. There, at one mean-value k-point, away from Γ, VASP relaxed 57 defect structures with PBEsol, and then, with r²SCAN, the best at each charge that the defect held. A relaxation stops, often at its first step in the second functional, once it is predicted to gain under 4 meV more in the first or 8 meV in the second, and that gain is counted. One that runs out of steps may have up to 50 meV left. The size correction (after Kumagai and Oba) uses a static permittivity of 19 to 21 by axis.", "Only the nearest neighbours are listed, so longer bonds may be left out.", "In such a compound of W, HSE06's gap may be too wide as well as too narrow, and the levels' depths err with it.", "The remaining notes are on the crystal's structure and ground state.", "In a wide-gap oxide of Ti, V, Nb, Ta, Mo or W, the gap in r²SCAN is typically 0 to 15% below the measured edge of absorption, by our tests."], "caution": "Some of these results are doubtful; see the notes after them.", "values": {"host_band_gap_eV": 4.63, "stable_charges": null, "transition_levels": [{"charges": "+4/+1", "above_valence_band_eV": 1.39, "below_conduction_band_eV": 3.24}, {"charges": "+1/-2", "above_valence_band_eV": null, "below_conduction_band_eV": null}]}, "structure": {"cell": {"a": 5.759, "b": 5.876, "c": 10.026, "beta": 125.22}, "sites": [["Sr", "4e", 0.2391, 0.0426, 0.7485], ["Ca", "2a", 0, 0, 0], ["W", "2d", 0.5, 0, 0.5], ["O", "4e", 0.1918, 0.1874, 0.4602], ["O", "4e", 0.2691, 0.7325, 0.4524], ["O", "4e", 0.3557, 0.0271, 0.2733]], "relaxed_in": "r²SCAN", "starting_structure": "a measured one from the Crystallography Open Database"}, "ground_state": {"method": "r²SCAN", "program": "our DFT code", "energy_above_hull_meV_per_atom": 0, "magnetic_order": "none"}, "notes_on_the_results": {"notes": ["VASP then ran HSE06 on seven of the defect's structures and on the perfect cell, with the atoms held. Those are the states that were stable in r²SCAN or might become so, and the hybrid hasn't tested any other charge. The valence-band top is the perfect cell's highest level, moved by r²SCAN's step from its k-point to the true top, and the gap of 4.6 eV is HSE06's by our DFT code. These values leave out spin–orbit coupling, which narrows the ground state's gap by 0.04 eV.", "The study in r²SCAN has these doubts. The closed shell at a charge of 0 came out unstable beside a stable open one, from whose structure it wasn't started. So a lower form or spin of it may have been missed, and its energy and levels aren't settled. By this method a hole also traps itself in the perfect crystal, by 0.88 eV, so no more than the rest of its depth binds it to the defect. The hybrid ran only on its structures, so a level beside a charge of 0 isn't settled here either.", "As the Fermi level rises through the gap, the defect's charge seems to go from +4 to +1, then −2. (+4/+1) lies 1.39 eV above the valence-band top and 3.24 eV below the conduction-band bottom. It takes more than one electron at once (negative U), and there the charge +3 lies 0.20 eV higher and +2 lies 0.03 eV higher. (+1/−2) isn't settled, and came out 1.46 eV above the valence-band top and 3.16 eV below the conduction-band bottom. It takes more than one electron at once (negative U), and there the charge 0 lies 0.46 eV higher and −1 lies 0.40 eV higher.", "Counting from the valence-band top, the study from r²SCAN's energies, in the same gap, has (+4/+1) at 1.30 eV; (+1/−1) at 1.36 eV; (−1/−2) at 1.38 eV. That study's energy at a charge of −1 isn't plain r²SCAN's, whose self-interaction tends to spread a carrier. The trapped hole's energy is taken from its orbital, as calculated in the same structure without that carrier. Not all of that study's levels are settled.", "At a charge of −2, its 6 nearest O (at first 2.30 Å away) move about 0.1 Å outwards. At a charge of +1, with one unpaired electron and 92% of the atoms' spin on two O, one O atom nearby moves 1.7 Å, and then has 1 O at 1.36 Å. At a charge of +4, one O atom nearby moves 2.2 Å, into the empty site, and then has 2 O at 1.44 to 1.48 Å, while one other O atom moves 1.6 Å, and 4 atoms have between them formed 3 O–O bonds of 1.44 to 1.48 Å.", "At a charge of +1, HSE06 leaves a force of 1.7 eV/Å, net of any in the perfect cell, on an atom, so that state might gain up to some tenths of an eV by relaxing. With self-interaction taken out, the study in r²SCAN traps a hole 1.38 eV from the valence-band top, at a charge of −1. Methods can differ by half an eV or more on such a carrier, even on one structure.", "At a charge of +4 at least one starting structure didn't settle, or rearranged the whole cell, and is left out. At a charge of 0 or above, the vacancy's holes can bond the anions around it in many ways. So further starting structures brought those anions together, or moved one towards the empty site. The most promising new structures, if any, were also relaxed in r²SCAN, and count where it finds them clearly lower. A still lower one isn't ruled out."]}, "run_times": {"this_property": ["Our DFT code, r²SCAN single point (20 atoms, 36 k-points): 10 s on 4 vCPUs (Intel Xeon).", "Our DFT code, HSE06 single point with band energies (20 atoms, 24 k-points, bands at 5 k-points): 2.0 min on 16 vCPUs (AMD EPYC).", "Our DFT code, r²SCAN single point with band energies (20 atoms, 64 k-points, bands at 4 k-points): 17 s on 4 vCPUs (AMD EPYC).", "Our DFT code, r²SCAN DFPT Γ-point phonons, permittivity and Born charges with their ground state (20 atoms, 36 k-points, further k-points of its own for the field's response): 57 s on 16 vCPUs (AMD EPYC).", "pydefect, finite-size charge corrections, 63 runs: 2 to 3 s each on 4 vCPUs, summing to 2.4 min.", "Its runs, timed or not, include those on the perfect crystal, and the semilocal search for the defect's structures."]}}